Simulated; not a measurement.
{"material": "amorphous SiO₂/largely crystalline HfO₂ with an oxide layer of 75% Ho and 25% Ba", "family": "dipole layers between amorphous silica and largely crystalline hafnia", "design": {"dopant": "Ba", "codopant": "Ho", "share": 75}, "added_cations_1e14_per_cm2": {"Ba": 1.81, "Ho": 5.44}, "method": "Learned potentials made this structure. NEP89 quenched the two films, and PET-MAD relaxed them, and then, with every mass set to 25 u, melted the middle of the stack at 5000 K, held it at 3200 K for 4.5 ps, cooled it to 1400 K in 9 ps and then to 100 K, and relaxed it. r²SCAN in our DFT code at 500 eV (PAW, Γ point, dipole correction) then relaxed it for up to 12 steps, towards 0.12 eV/Å. Atoms tagged 0 stayed where the potentials put them, and those tagged 2 moved as one body. The undoped stacks' and crystalline oxides' values were calculated beforehand in our DFT code, with the same PAW files. A threshold shift is the vacuum step of a blank, which is the same stack with a layer of HfO₂, less this stack's. The learned potential is poor for open 4f shells, so it melted Y in place of Ho, and only the DFT relaxation tells the two apart. There Ho is trivalent, with its 4f electrons held in the core, so their levels are left out of the gap.", "check_against_measurements": "This method missed its check: for six elements, differences between mean shifts were 0.32 V off, where 0.25 was allowed and predicting no change gives 0.44. That supports a large change's direction, and not its size. The other quantities are unchecked. No measured shift was compared for Ba. No measured shift was compared for Ho.", "limits": "There is no silicon channel, gate metal or fixed charge, and the layer was put at the interface by hand. The potentials have no explicit long-range electrostatics. PET-MAD's energies favour large dipoles more than r²SCAN's do, so it probably exaggerates differences between layers. The slab's free faces can set its gap. The melt's height is fixed by an assumed volume for each oxide, which the added thickness mostly repeats.", "note": "This is one small glass. Its step scatters from glass to glass by 0.6 to 1.2 V, depending on the layer, so only the mean of many is a prediction. A state's shares are as our DFT code divides it among the atoms, and another division would give other shares.", "caution": "Some of these results are doubtful; see the notes after them.", "zero_of_the_shifts": "The blank only adds HfO₂ to HfO₂, which should shift nothing, yet its vacuum step lies 0.26 ± 0.05 V from that of the stack with no layer, for an unknown cause. So the zero of these shifts is unsure by about that much, and those from the blank were mostly more negative than the measured ones.", "threshold_shift_of_all_cells_V": {"mean": -0.553, "standard_error": 0.078, "cells": 128, "mean_from_the_stack_with_no_layer": -0.289}, "r2SCAN": {"vacuum_step_hafnia_less_silica_eV": -2.044, "slab_gap_eV": 3.885, "highest_filled_state_shares": {"Si": 0.04, "O": 0.95, "Hf": 0.0, "Ho": 0.01, "Ba": 0.0}, "lowest_empty_state_shares": {"Si": 0.01, "O": 0.54, "Hf": 0.24, "Ho": 0.13, "Ba": 0.08}, "threshold_shift_V": -0.358, "largest_force_left_eV_per_angstrom": 0.473, "dopants": {"Ba": {"effective_coordination_number": 6.92, "oxygen_bond_angstrom": 2.873, "share_of_its_oxygens_on_Si": 0.38, "share_of_its_oxygens_on_Hf": 0.75}, "Ho": {"effective_coordination_number": 5.48, "oxygen_bond_angstrom": 2.255, "share_of_its_oxygens_on_Si": 0.5, "share_of_its_oxygens_on_Hf": 0.62}}, "Si_O_Si_bridges": 41, "oxygens_on_one_Si": 14, "O_O_bonds": 0}, "structure_from_the_learned_potentials": {"cell_angstrom": [10.5, 10.5, 29.0], "elements": "Si O O O O O Si Si Si O O Si O O O O Si O Si O O Si Si O O O Si O O Si O O Si Si O Si O Si O O Si Si Si O O O O O Si O O O O O O O O O Si O O O Si O Si O Si O O O Si O Hf Hf Hf O O O O O O O O O O O O Hf Hf Hf O O Hf Hf Hf O Hf Hf O Hf Hf O O O O O Hf O O O Hf Hf O Hf O O O Hf O Hf O O O O O O O O Hf O O O O O O Hf Hf Hf O Hf O O O O Ho O O O O Ho Ho Ho Ba O O Ho O Ho O O O O Ba", "tags": "1110001011101001010110000001010001111000110010010101001010110110100101012222112221122111111211222121212111221111211122122111122222122121222111221111111111111111111", "positions_angstrom": [[9.725, 6.016, 10.931], [9.094, 5.161, 9.71], [5.456, 9.475, 10.052], [1.648, 9.165, 5.498], [3.771, 7.743, 5.12], [7.476, 1.032, 5.761], [4.398, 1.461, 15.104], [8.667, 5.42, 8.174], [3.606, 5.628, 14.385], [2.097, 0.584, 12.105], [5.538, 3.418, 11.254], [5.131, 8.196, 5.907], [7.728, 1.132, 13.254], [7.151, 5.95, 8.055], [3.136, 3.356, 7.064], [7.284, 7.949, 11.859], [9.757, 3.975, 6.152], [8.996, 5.59, 12.293], [4.71, 3.02, 7.036], [4.148, 1.339, 10.817], [1.843, 4.408, 9.142], [0.182, 9.459, 6.114], [2.316, 7.725, 5.817], [6.136, 0.165, 7.784], [9.752, 8.157, 5.777], [8.655, 4.036, 7.341], [6.038, 0.501, 6.224], [10.228, 1.506, 12.66], [9.465, 2.635, 5.347], [1.796, 4.429, 10.727], [4.958, 1.707, 6.098], [1.26, 6.576, 5.397], [10.224, 6.617, 5.962], [3.723, 0.563, 12.208], [2.93, 1.596, 15.683], [5.326, 2.209, 10.086], [1.483, 6.56, 17.922], [5.891, 5.716, 7.066], [1.317, 1.88, 8.365], [0.708, 3.971, 6.869], [6.57, 10.312, 9.329], [4.696, 4.718, 11.921], [0.189, 0.71, 8.524], [9.818, 6.382, 7.533], [9.209, 9.704, 12.051], [0.458, 9.828, 7.69], [9.933, 0.17, 5.398], [6.668, 1.318, 10.06], [9.016, 1.282, 6.115], [3.295, 4.8, 11.17], [6.062, 6.858, 5.892], [0.195, 0.661, 10.164], [9.345, 1.273, 7.735], [4.539, 5.926, 7.957], [3.553, 7.451, 9.794], [2.402, 7.455, 7.427], [9.57, 7.59, 10.592], [9.585, 5.311, 5.224], [0.842, 1.407, 11.476], [5.748, 5.911, 11.957], [4.741, 8.423, 7.478], [4.188, 9.593, 12.687], [9.12, 0.357, 13.181], [5.104, 2.772, 8.58], [8.456, 8.713, 11.017], [5.697, 9.625, 5.401], [1.774, 3.389, 7.934], [0.78, 5.571, 11.226], [5.662, 4.224, 6.466], [4.31, 4.38, 13.495], [3.788, 7.325, 8.234], [7.994, 9.544, 9.674], [4.314, 4.573, 23.44], [7.814, 9.825, 23.458], [6.063, 1.908, 22.343], [7.814, 0.793, 22.066], [2.539, 7.519, 20.144], [4.604, 6.557, 18.379], [6.065, 8.531, 23.827], [4.315, 3.32, 21.855], [7.817, 8.574, 21.873], [10.018, 8.14, 17.114], [6.648, 7.755, 14.763], [6.061, 5.72, 23.872], [6.06, 0.474, 23.879], [4.88, 0.001, 15.719], [0.908, 10.421, 16.377], [6.647, 5.885, 18.72], [6.055, 0.163, 17.746], [7.558, 6.471, 13.443], [6.118, 7.243, 20.276], [4.314, 0.792, 22.058], [3.124, 5.724, 17.245], [0.722, 0.92, 19.615], [4.313, 9.827, 23.455], [0.813, 0.794, 22.059], [0.813, 4.574, 23.445], [8.07, 7.774, 16.345], [4.316, 8.572, 21.871], [4.364, 8.165, 19.643], [7.812, 4.572, 23.443], [5.858, 3.982, 18.561], [2.564, 0.477, 23.876], [5.957, 2.061, 20.278], [7.563, 9.77, 16.723], [4.426, 9.297, 18.011], [2.565, 7.162, 22.352], [9.56, 3.281, 23.818], [9.489, 2.02, 20.262], [0.384, 1.941, 18.067], [4.213, 2.805, 19.377], [0.708, 8.121, 19.005], [9.567, 8.533, 23.828], [8.131, 8.839, 19.845], [7.49, 1.777, 17.895], [2.718, 8.691, 15.886], [7.814, 6.048, 22.06], [9.563, 1.911, 22.347], [9.151, 7.041, 14.696], [9.565, 7.164, 22.353], [2.565, 5.721, 23.873], [1.865, 9.868, 18.827], [9.791, 9.863, 19.362], [3.031, 4.135, 18.368], [2.466, 1.953, 20.188], [2.565, 3.281, 23.811], [0.809, 3.32, 21.861], [9.565, 0.476, 23.88], [2.564, 1.91, 22.341], [7.813, 3.321, 21.858], [8.275, 4.64, 19.159], [9.563, 5.721, 23.873], [0.815, 6.045, 22.059], [7.256, 5.866, 16.793], [0.814, 8.571, 21.871], [7.692, 2.821, 19.656], [0.814, 9.828, 23.454], [6.064, 7.163, 22.351], [6.062, 3.279, 23.812], [2.804, 10.436, 16.974], [7.689, 7.643, 18.363], [7.29, 4.576, 14.161], [4.315, 6.046, 22.054], [2.564, 8.533, 23.825], [0.556, 8.62, 15.298], [9.587, 10.212, 14.581], [6.503, 9.922, 19.514], [4.347, 1.384, 18.037], [9.024, 2.827, 15.739], [6.463, 2.75, 13.319], [7.191, 3.713, 16.39], [4.88, 7.938, 11.326], [10.439, 4.136, 14.161], [4.388, 1.516, 13.416], [9.728, 7.324, 20.161], [4.566, 8.424, 14.782], [1.308, 2.979, 11.305], [9.429, 0.9, 16.64], [4.49, 6.128, 15.671], [2.264, 5.174, 15.203], [3.558, 6.929, 13.41], [5.624, 2.495, 15.378], [0.493, 4.464, 19.49]]}, "structure_after_r2SCAN": {"cell_angstrom": [10.5, 10.5, 29.0], "elements": "Si O O O O O Si Si Si O O Si O O O O Si O Si O O Si Si O O O Si O O Si O O Si Si O Si O Si O O Si Si Si O O O O O Si O O O O O O O O O Si O O O Si O Si O Si O O O Si O Hf Hf Hf O O O O O O O O O O O O Hf Hf Hf O O Hf Hf Hf O Hf Hf O Hf Hf O O O O O Hf O O O Hf Hf O Hf O O O Hf O Hf O O O O O O O O Hf O O O O O O Hf Hf Hf O Hf O O O O Ho O O O O Ho Ho Ho Ba O O Ho O Ho O O O O Ba", "tags": "1110001011101001010110000001010001111000110010010101001010110110100101012222112221122111111211222121212111221111211122122111122222122121222111221111111111111111111", "positions_angstrom": [[9.652, 5.995, 10.938], [9.066, 5.102, 9.717], [5.422, 9.559, 10.064], [1.648, 9.165, 5.498], [3.771, 7.743, 5.12], [7.476, 1.032, 5.761], [3.851, 1.933, 14.804], [8.667, 5.42, 8.174], [3.201, 5.991, 14.131], [1.968, 0.678, 12.032], [5.504, 3.436, 11.348], [5.131, 8.196, 5.907], [7.402, 0.982, 12.698], [7.151, 5.95, 8.055], [3.136, 3.356, 7.064], [7.188, 7.906, 11.611], [9.757, 3.975, 6.152], [8.895, 5.657, 12.321], [4.71, 3.02, 7.036], [4.036, 1.432, 10.648], [1.712, 4.39, 9.153], [0.182, 9.459, 6.114], [2.316, 7.725, 5.817], [6.136, 0.165, 7.784], [9.752, 8.157, 5.777], [8.655, 4.036, 7.341], [6.038, 0.501, 6.224], [10.011, 1.378, 12.653], [9.465, 2.635, 5.347], [1.674, 4.402, 10.733], [4.958, 1.707, 6.098], [1.26, 6.576, 5.397], [10.224, 6.617, 5.962], [3.591, 0.741, 12.047], [2.313, 2.152, 15.166], [5.321, 2.277, 10.097], [0.676, 7.257, 17.356], [5.891, 5.716, 7.066], [1.317, 1.88, 8.365], [0.708, 3.971, 6.869], [6.54, 10.37, 9.326], [4.571, 4.727, 11.937], [0.189, 0.71, 8.524], [9.818, 6.382, 7.533], [9.186, 9.557, 11.959], [0.458, 9.828, 7.69], [9.933, 0.17, 5.398], [6.647, 1.376, 10.033], [9.016, 1.282, 6.115], [3.211, 4.631, 11.101], [6.062, 6.858, 5.892], [0.071, 0.666, 10.145], [9.345, 1.273, 7.735], [4.539, 5.926, 7.957], [3.546, 7.463, 9.788], [2.402, 7.455, 7.427], [9.522, 7.535, 10.459], [9.585, 5.311, 5.224], [0.646, 1.406, 11.467], [5.551, 5.982, 11.896], [4.741, 8.423, 7.478], [4.089, 9.812, 12.567], [8.77, 0.256, 12.949], [5.104, 2.772, 8.58], [8.408, 8.657, 10.851], [5.697, 9.625, 5.401], [1.774, 3.389, 7.934], [0.708, 5.57, 11.266], [5.662, 4.224, 6.466], [3.953, 4.662, 13.486], [3.788, 7.325, 8.234], [7.974, 9.579, 9.577], [3.517, 5.098, 23.018], [7.017, 10.351, 23.036], [5.266, 2.434, 21.921], [7.017, 1.319, 21.643], [1.748, 8.028, 19.721], [3.843, 7.086, 18.014], [5.268, 9.056, 23.405], [3.518, 3.845, 21.433], [7.02, 9.1, 21.45], [9.216, 8.925, 16.899], [6.159, 8.047, 14.29], [5.264, 6.245, 23.45], [5.263, 1.0, 23.457], [4.125, 0.43, 15.453], [0.289, 10.877, 15.773], [5.848, 6.382, 18.248], [5.28, 0.73, 17.394], [7.292, 6.561, 13.259], [5.38, 7.744, 19.865], [3.517, 1.318, 21.636], [2.355, 6.312, 16.853], [-0.07, 1.498, 19.161], [3.516, 10.352, 23.033], [0.016, 1.319, 21.636], [0.016, 5.1, 23.023], [7.382, 8.237, 15.94], [3.519, 9.098, 21.449], [3.617, 8.678, 19.265], [7.015, 5.098, 23.021], [5.084, 4.47, 18.199], [1.766, 1.002, 23.454], [5.144, 2.545, 19.854], [6.69, 10.212, 16.349], [3.645, 9.847, 17.709], [1.768, 7.688, 21.93], [8.763, 3.806, 23.396], [8.741, 2.604, 19.841], [-0.429, 2.38, 17.532], [3.413, 3.349, 18.957], [-0.063, 8.712, 18.677], [8.77, 9.058, 23.406], [7.333, 9.316, 19.424], [6.826, 2.209, 17.575], [2.13, 9.052, 15.571], [7.017, 6.574, 21.638], [8.766, 2.437, 21.925], [8.686, 7.279, 14.66], [8.768, 7.689, 21.931], [1.768, 6.247, 23.451], [1.04, 10.439, 18.356], [8.989, 10.428, 19.063], [2.208, 4.739, 18.003], [1.653, 2.515, 19.763], [1.768, 3.806, 23.388], [0.012, 3.846, 21.439], [8.768, 1.001, 23.458], [1.767, 2.435, 21.919], [7.016, 3.846, 21.436], [7.535, 5.039, 18.533], [8.766, 6.246, 23.451], [0.018, 6.571, 21.637], [6.521, 6.322, 16.378], [0.017, 9.097, 21.449], [6.908, 3.314, 19.266], [0.017, 10.353, 23.032], [5.267, 7.689, 21.929], [5.265, 3.804, 23.39], [2.102, 10.908, 16.507], [6.911, 8.112, 17.939], [6.869, 4.766, 14.02], [3.518, 6.571, 21.632], [1.767, 9.059, 23.403], [-0.03, 8.762, 15.162], [8.82, 10.132, 14.429], [5.721, 10.408, 19.135], [3.525, 1.932, 17.628], [8.095, 2.689, 15.079], [6.497, 2.66, 13.43], [6.692, 4.125, 16.131], [4.789, 8.045, 11.329], [10.443, 3.777, 14.079], [4.158, 1.823, 13.185], [8.927, 7.821, 19.755], [4.072, 8.775, 14.555], [1.029, 3.01, 11.356], [8.687, 0.975, 16.311], [3.914, 6.603, 15.473], [1.769, 5.597, 14.868], [3.258, 7.243, 13.114], [5.139, 2.792, 15.293], [-0.306, 5.062, 19.131]]}, "notes_on_the_results": {"known_limit": "Where our DFT code holds a lanthanide's 4f shell in the core, it uses pslibrary's PAW files with an added f projector. That projector was set by agreement with VASP, so a repeat in VASP isn't wholly independent. "}, "run_times": ["melt and quench of 2 cells with the learned potential PET-MAD, 64 runs (163 atoms): 2,783 to 5,676 s each on 4 vCPUs (AMD EPYC, Intel Xeon).", "r²SCAN relaxation in our DFT code, 128 runs (163 atoms): 131 to 1,271 s each on 16 vCPUs (AMD EPYC, Intel Xeon).", "HSE06 single point in our DFT code, 4 runs (163 atoms): 660 to 1,453 s each on 16 vCPUs (Intel Xeon)."]}